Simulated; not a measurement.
{"formula": "TaN", "space_group": "I4_1md", "property": "Seebeck coefficient against doping and temperature", "of": {"carriers": "electrons"}, "method": {"name": "Boltzmann equation at a constant relaxation time, on HSE06's bands with spin–orbit coupling, as our own script fitted them to its levels and r²SCAN's", "program": "The DFT code and BoltzTraP2 26.3.1", "known_error": "In our tests on 16 doped crystals with gaps under 1 eV in r²SCAN, it missed 66 measured coefficients by 20 μV/K in the median, and nine in ten by under 70."}, "notes": ["BoltzTraP2 interpolated the bands from 626 k-points that symmetry leaves distinct, and misses further points near the edges by about 1 meV.", "Each mass is that of one parabolic band with as many electrons and the same conductivity or Seebeck coefficient. Those are of the electrons alone, and count the undoped crystal's own among them.", "The values without an axis are for grains of all orientations side by side.", "While one sign of carrier conducts, the coefficient depends on how the relaxation time changes with energy, and not on its length. The second set of values has scattering in proportion to the density of states, which in doped crystals missed measurements by more, nearly always falling short, and sometimes had the wrong sign.", "Doping only moves the Fermi level in the static crystal's bands, which is crude at 10²¹ per cm³. Phonon drag and polarons are left out, and whether the crystal can be so doped or so heated isn't calculated.", "The remaining notes are on the crystal's structure and ground state.", "With spin–orbit coupling a gap in r²SCAN is usually too narrow, so it needn't be nearer the real one than the gap without."], "caution": "Some of these results are doubtful; see the notes after them.", "structure": {"cell": {"a": 2.901, "c": 10.239}, "sites": [["Ta", "4a", 0, 0, 0], ["N", "4a", 0, 0, 0.4185]], "relaxed_in": "r²SCAN", "starting_structure": "a calculated one from the Alexandria database"}, "values": {"net_doping_per_cm3": [1e+18, 1e+19, 1e+20, 1e+21], "seebeck_coefficient_microvolt_per_K": {"300 K": [-520, -324, -143, -58], "600 K": [-624, -430, -242, -115], "900 K": [-249, -498, -317, -161]}, "seebeck_coefficient_with_scattering_by_density_of_states_microvolt_per_K": {"300 K": [-467, -272, -98, -12], "600 K": [-530, -356, -166, -33], "900 K": [355, -321, -219, -66]}, "seebeck_coefficient_by_axis_microvolt_per_K": {"a": {"300 K": [-522, -325, -146, -62], "600 K": [-629, -435, -248, -121], "900 K": [-211, -504, -324, -168]}, "c": {"300 K": [-517, -320, -139, -51], "600 K": [-614, -419, -230, -101], "900 K": [-351, -484, -299, -144]}}, "conductivity_over_relaxation_time_1e18_per_ohm_m_s": {"300 K": [0.067, 0.67, 6.5, 54], "600 K": [0.062, 0.61, 6.0, 52], "900 K": [0.11, 0.57, 5.5, 49]}, "conductivity_over_relaxation_time_by_axis_1e18_per_ohm_m_s": {"a": {"300 K": [0.065, 0.65, 6.4, 57], "600 K": [0.062, 0.61, 6.1, 56], "900 K": [0.12, 0.58, 5.7, 53]}, "c": {"300 K": [0.071, 0.7, 6.7, 48], "600 K": [0.062, 0.61, 5.9, 46], "900 K": [0.089, 0.53, 5.1, 42]}}, "undoped_seebeck_coefficient_microvolt_per_K": {"600 K": 245, "900 K": 155}, "undoped_seebeck_coefficient_with_scattering_by_density_of_states_microvolt_per_K": {"600 K": 613, "900 K": 418}, "undoped_seebeck_coefficient_by_axis_microvolt_per_K": {"a": {"600 K": 306, "900 K": 190}, "c": {"600 K": 49, "900 K": 40}}, "undoped_conductivity_over_relaxation_time_1e18_per_ohm_m_s": {"600 K": 0.0053, "900 K": 0.11}, "undoped_conductivity_over_relaxation_time_by_axis_1e18_per_ohm_m_s": {"a": {"600 K": 0.0061, "900 K": 0.13}, "c": {"600 K": 0.0038, "900 K": 0.078}}, "undoped_carriers_of_each_sign_per_cm3": {"600 K": 2.5e+16, "900 K": 5.8e+17}, "fermi_level_above_the_conduction_band_bottom_eV": {"300 K": [-0.09, -0.03, 0.05, 0.24], "600 K": [-0.24, -0.12, 0.01, 0.21], "900 K": [-0.4, -0.24, -0.06, 0.18]}, "conductivity_mass_in_electron_masses": {"300 K": [0.42, 0.42, 0.43, 0.52], "600 K": [0.46, 0.46, 0.47, 0.54], "900 K": [0.5, 0.5, 0.51, 0.57]}, "seebeck_mass_in_electron_masses": {"300 K": [1.2, 1.2, 1.2, 2.0], "600 K": [1.4, 1.4, 1.5, 2.1], "900 K": [1.7, 1.7, 1.8, 2.3]}, "highest_power_factor_over_relaxation_time_1e10_W_per_m_K2_s": {"300 K": 19, "600 K": 69, "900 K": 130}, "doping_at_that_power_factor_per_cm3": {"300 K": 1e+21, "600 K": 1e+21, "900 K": 1e+21}, "seebeck_coefficient_at_that_power_factor_microvolt_per_K": {"300 K": -58, "600 K": -115, "900 K": -161}, "with_a_coefficient_of_at_least_100_microvolt_per_K": {"highest_power_factor_over_relaxation_time_1e10_W_per_m_K2_s": {"300 K": 13}, "doping_at_that_power_factor_per_cm3": {"300 K": 1e+20}, "seebeck_coefficient_at_that_power_factor_microvolt_per_K": {"300 K": -124}}, "gap_of_these_bands_eV": 0.75}, "ground_state": {"method": "r²SCAN", "program": "dft", "energy_above_hull_meV_per_atom": 60, "magnetic_order": "none"}, "notes_on_the_results": {"notes": ["The bands are r²SCAN's, corrected by a fit to HSE06's own levels at 68 k-points. Near the edges the fit misses a point that is left out of it by about 2 meV, on average.", "The bands have a gap of 0.75 eV, against a gap of 0.53 eV in r²SCAN with spin–orbit coupling.", "Within 0.3 eV of their bottom, the conduction bands have minima at a point near k = (0.24, 0.24, 0) (4 valleys, in one spin–orbit branch), at a point near k = (0.22, 0.22, 0) (4 valleys, in one spin–orbit branch, 0.12 eV higher) and at a point near k = (0.31, 0, 0.99) (4 valleys, in one spin–orbit branch, 0.21 eV higher). Here k is in the reciprocal axes of the conventional cell. Valleys with a barrier of under 15 meV between them count as one. Where the coupling parts the spins, a valley that is named for a point may lie beside it.", "The undoped crystal's own electrons and holes change the coefficient by 10 μV/K or more up to 10¹⁹ per cm³ at 900 K, and the second set's often at heavier doping and lower temperature too. Those values hang on the gap, and on giving electrons and holes the same relaxation time.", "The undoped values hang on the gap, and the coefficient above all on the assumption that electrons and holes have the same relaxation time. At 600 K they hold only for a perfect crystal, since a real one's defects can outnumber so few carriers. At 300 K the gap is too wide for the sums to give them.", "The highest power factor is sought among the dopings of 10¹⁷ to 10²¹ per cm³ that give the coefficient the carriers' own sign, and leave the Fermi level within 0.5 eV of the gap. At 300, 600 and 900 K it is still rising at one of those limits. At 300 K its coefficient is under 100 μV/K in size, so the carriers' own conduction of heat would leave a poor thermoelectric.", "The remaining notes are on the crystal's structure and ground state.", "The crystal lies 60 meV per atom above another structure of this formula, a measured one (COD 2106407) in space group P-62m.", "At its size, the gap in r²SCAN is typically 20 to 40% too narrow, by our tests, and can be under half the real one."]}, "run_times": {"this_property": ["r²SCAN+SOC single point with band energies, 6 runs (4 atoms, 400 k-points): from 12 s (bands at 10 k-points) to 23 s (bands at 30 k-points) on 4 vCPUs (Intel Xeon), summing to 1.7 min.", "r²SCAN+SOC single point with band energies, 2 runs (4 atoms, 400 k-points): 9 s (bands at 257 k-points) and 13 s (bands at 261 k-points) on 16 vCPUs (Intel Xeon).", "Gaussian-process model of a hybrid's correction to the bands, 3 runs: 2 s each on 4 vCPUs (AMD EPYC), summing to 6 s.", "HSE06+SOC single point with band energies, 2 runs (4 atoms, 147 k-points, light settings): 34 s (bands at 20 k-points) and 53 s (bands at 28 k-points) on 16 vCPUs (Intel Xeon).", "BoltzTraP2, band interpolation and Boltzmann transport (4 atoms, 8 bands, 626 irreducible k-points): 52 s on 4 vCPUs (AMD EPYC).", "BoltzTraP2, band interpolation and search for valleys (4 atoms, 8 bands, 626 irreducible k-points): 46 s on 4 vCPUs (AMD EPYC).", "Together these used 43 vCPU-minutes."]}}